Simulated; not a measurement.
{"step": "AlHCl* → AlH* + Cl*", "face": "Ni(111)", "about": "Part of a network of reactions for the thermal atomic layer deposition of Ni on itself. The slab was cut from the crystal at rev-vdW-DF2's lattice (a = 3.497 Å), and is 6.1 Å thick, with its lowest 50% of atoms held. It's a magnet in rev-vdW-DF2, with up to 0.7 μB on an atom, and the learned potentials that proposed its structures take no spin. In rev-vdW-DF2's tests of this slab with Cl, CO and an adatom, a finer k-mesh than the energies' moved an energy of adsorption by up to 0.01 eV (0.8%), a wider cell (where the site was the same) by 0.007 eV (0.4%), and more held layers by 0.01 eV (0.6%), where the percentages are of those energies' mean size. r²SCAN+rVV10 makes the clean slab a stronger magnet than rev-vdW-DF2 does (0.81 μB an atom against 0.65), and can stand apart on it: counted from CH₄ and H₂, it puts a C atom 0.48 eV higher, against at most 0.13 on the pure metals without spin.", "method": "Plane-wave PAW DFT in our DFT code. rev-vdW-DF2 made the structures and vibrations, from starts that learned potentials proposed, and r²SCAN+rVV10, optB88-vdW and RPBE are single points on those structures. optB88-vdW is close kin to rev-vdW-DF2, so their agreement shows little, and RPBE has no dispersion, so it binds large fragments too weakly. A star marks what is adsorbed. Each fragment is alone in its cell on a clean face, where a film that grows is crowded and rough. Energies are electronic, with no zero-point energy unless they say so. The slab is Ni64, with its lowest 32 atoms held, in a cell of 0.85 nm² by 22.5 Å, with a dipole correction. Its k-mesh is 2×2 shifted for structures and 3×3 shifted for energies, which are extrapolated from a Gaussian smearing of 0.2 eV. Each energy had a search for lower electronic states. rev-vdW-DF2's also tested for a magnet, and the other methods have spin only where it found one. Wavenumbers are with the slab held still, so by the reduced mass the stretch of a bond to one of its atoms is too low, by up to about half where that atom is much the lighter. Reactants and products are each at their lowest found, and apart, from runs that aren't among those timed here. Atoms count as bonded within 1.22 times the sum of their covalent radii plus 0.1 Å, and hollows of different stacking aren't told apart.", "search": "The learned potential PET-MAD began 18 scans and 40 guesses with the bonds half made, and refined the lowest, which it also tried at 24 other places. Another learned potential climbed from 32 copies of the lowest tops. DFT tried 3 of the lowest paths, and a lower one may exist. Moves between sites and conformers are taken to be faster than the step. One calculator jumped between all these structures, which is the likely cause of any warning on its trajectory's energy.", "known_errors": ["Against 15 barriers of small molecules on Ru, Rh, Ir and NiAl, derived from measurements (three are those of functionals that match molecular beams, one of them RPBE), the mean absolute error was 0.41 eV (46% of the mean size) in rev-vdW-DF2, 0.50 (55%) in r²SCAN+rVV10, 0.35 (39%) in optB88-vdW and 0.16 (18%) in RPBE. On average rev-vdW-DF2 put the 7 from the gas 0.56 eV (77%) too low, the 5 splittings on the surface 0.29 eV (31%) too low and the 3 recombinations 0.28 eV (22%) too high. In rev-vdW-DF2, 29 differences between them of over 0.2 eV (0.87 on average) were 58% off, and 86% had the right sign. So rev-vdW-DF2 missed our pass mark (0.2 eV and 25%, with differences under 50% off and 85% right in sign). RPBE met it. Trends between faces are barely tested. No measured case had a halogen, a precursor or a large ligand, or was on Mo or a silicide.", "In all 26 whole reactions that were checked against tabulated enthalpies (of metal halides, carbonyls and RuO₄), all four methods put the way from the gaseous precursor to the film too far uphill, by a mean 1.6 to 1.9 eV a molecule (47% to 57% of the mean size). Their spread doesn't show this error, and how it's shared among the steps is unknown.", "A random 162 steps were searched again on PET-MAD alone, about three times as hard and from another seed. In rev-vdW-DF2 its top was over 0.1 eV lower (about 14% of a typical barrier) in 24, and that much higher in 11. Only 10 of the lower ones were converged saddles that lead to the products, and those were at most 0.5 eV lower.", "As a test of the program alone, VASP made r²SCAN+rVV10 single points on the same structures for 1099 steps of smaller fragments without spin. Its barriers differed from our DFT code's by a mean 0.004 eV (0.6% of their mean size), and by at most 0.03."], "outcome": "The top is a saddle that was converged on DFT's forces, with a negative curvature along its mode. DFT relaxations from its two sides gave the structures before and after it. Those could stop at 0.05 eV/Å, so either may be a shelf and no true minimum.", "top_above_the_reactants_eV": {"rev-vdW-DF2": 0.08, "r²SCAN+rVV10": 0.04, "optB88-vdW": 0.11, "RPBE": 0.16, "range": "0.12 eV, of values near zero (0.07 eV without RPBE)"}, "reaction_energy_eV": {"rev-vdW-DF2": -0.22, "r²SCAN+rVV10": -0.28, "optB88-vdW": -0.15, "RPBE": -0.04, "range": "0.24 eV, 139% of their mean size (0.13 eV without RPBE)", "signs": "agree"}, "rates": {"about": "By transition-state theory, at kT/h over the highest in free energy of the top and the two sides, with no tunnelling, diffusion or count of equivalent paths. Where two fragments meet, a constant is per site, and is to be multiplied by both coverages. The adsorbate's atoms vibrate harmonically on a rigid slab, with imaginary modes and those under 50 cm⁻¹ raised to that, which understates the entropy of what is loosely bound.", "°C": [200, 300, 400], "forward": {"rev-vdW-DF2_zero_point_change_to_the_top_eV": -0.01, "rev-vdW-DF2_prefactor_over_the_top_at_300_°C_per_s": "2.0e+12", "log10_rate_constant_per_s": {"rev-vdW-DF2": [11.5, 11.7, 11.8], "r²SCAN+rVV10": [12.0, 12.1, 12.1], "optB88-vdW": [11.2, 11.4, 11.5], "RPBE": [10.7, 11.0, 11.2], "range": [1.3, 1.1, 0.9], "range_without_RPBE": [0.8, 0.7, 0.6]}}, "backward": {"rev-vdW-DF2_zero_point_change_to_the_top_eV": -0.01, "rev-vdW-DF2_prefactor_over_the_top_at_300_°C_per_s": "7.1e+12", "log10_rate_constant_per_s": {"rev-vdW-DF2": [9.7, 10.3, 10.7], "r²SCAN+rVV10": [9.5, 10.1, 10.6], "optB88-vdW": [10.1, 10.6, 10.9], "RPBE": [10.8, 11.1, 11.4], "range": [1.3, 1.0, 0.8], "range_without_RPBE": [0.6, 0.5, 0.3]}}}, "in_rev-vdW-DF2": {"apart": {"AlHCl*": "Al to 4 Ni; Cl to 1 Ni", "AlH*": "Al to 3 Ni", "Cl*": "Cl to 3 Ni"}, "along_the_path": {"before": {"eV_against_the_top_on_the_structures_mesh": -0.07, "parting_Al1–Cl2_Å": 2.29, "bonded": "Al to 4 Ni; Cl to 1 Ni"}, "top": {"eV_against_the_top_on_the_structures_mesh": 0.0, "parting_Al1–Cl2_Å": 2.45, "bonded": "Al to 3 Ni; Cl to 2 Ni"}, "after": {"eV_against_the_top_on_the_structures_mesh": -0.28, "parting_Al1–Cl2_Å": 4.32, "bonded": "Al to 3 Ni; Cl to 3 Ni"}}, "at_the_top": {"bonds_to_the_slab_Å": {"Al1–Ni(s)": [2.36, 2.4, 2.46], "Cl2–Ni(s)": [2.31, 2.63]}, "own_bonds_Å": {"Al1–Cl2": 2.45, "Al1–H3": 1.58}, "bader_charge_e": 0.62, "bader_charges_e": {"Al1": 1.91, "Cl2": -0.63, "H3": -0.66}, "work_function_eV": {"clean": 5.33, "with_it": 5.3}, "d_band_centre_of_the_bonded_atoms_when_clean_eV": -1.46, "moment_of_the_cell_μB": {"clean": 41.45, "with_it": 40.65}, "largest_move_of_a_slab_atom_Å": 0.05, "wavenumbers_cm-1": "56i 33 114 131 239 301 373 518 1887", "structure_Å": "Al1 0.00 0.00 1.94; Cl2 -0.31 2.42 2.17; H3 0.08 -0.42 3.46; Ni(s) -1.21 -0.61 0.00; Ni(s) 0.06 1.57 0.05; Ni(s) 1.31 -0.60 0.02; Ni(s) -1.20 3.70 0.04"}}, "run_times": ["a search for a fragment's poses with the learned potential PET-MAD (67 atoms): 155 s on 16 vCPUs (AMD EPYC).", "a search for a step's saddles with the learned potential PET-MAD (67 atoms): 810 s on 16 vCPUs (Intel Xeon).", "rev-vdW-DF2 search for a saddle and its ends in our DFT code, with the learned potential PET-MAD choosing the steps, 2 runs (67 atoms): 754 to 1,056 s each on 16 vCPUs (Intel Xeon).", "rev-vdW-DF2 relaxation of a slab in our DFT code (64 atoms): 78 s on 16 vCPUs (AMD EPYC).", "rev-vdW-DF2 single point on a slab in our DFT code, with a search for lower electronic states, 3 runs (64 to 67 atoms): 145 to 168 s each on 16 vCPUs (AMD EPYC, Intel Xeon).", "r²SCAN+rVV10 single point on a slab in our DFT code, with a search for lower electronic states, 2 runs (64 to 67 atoms): 550 to 967 s each on 16 vCPUs (Intel Xeon).", "optB88-vdW single point on a slab in our DFT code, with a search for lower electronic states, 2 runs (64 to 67 atoms): 158 to 180 s each on 16 vCPUs (AMD EPYC).", "RPBE single point on a slab in our DFT code, with a search for lower electronic states, 2 runs (64 to 67 atoms): 128 to 316 s each on 16 vCPUs (AMD EPYC, Intel Xeon).", "searches for saddles and their ends with a learned potential, and not DFT (67 atoms): 13 s on one shared H100.", "rev-vdW-DF2 force constants of an adsorbate by finite differences in our DFT code (67 atoms): 589 s on 16 vCPUs (AMD EPYC)."]}